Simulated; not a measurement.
{"formula": "Fe3O4", "space_group": "Fd-3m", "property": "magnetic ground state among collinear orders", "method": {"name": "r²SCAN", "program": "dft", "known_error": "On oxides and halides that come out as metals without a U in our tests, it told rightly whether a magnet has a net moment or is an antiferromagnet in 25 of 44, and gave moments to 32 of 38 that have no magnetic order. Its competing phases and elements may have used one too. Put on one zero, their energies agreed within 0.13 meV per atom in nine of ten, but about one magnetic run in fifty ended in another state."}, "notes": ["The moments are spins alone, and a site's is that within a sphere whose radius is about 0.4 of its atom's shortest bond.", "A label such as Fe1 counts that element's sites, in the structure's order.", "Without a U, r²SCAN can turn an insulating oxide or halide with moments into a metal.", "r²SCAN can give a metal moments that are too large, or that the real one lacks, and can choose the wrong order."], "caution": "Some of these results are doubtful; see the notes after them.", "values": {"magnetic_order": "ferrimagnetic", "kind_of_order_is_decided_in_this_method": true, "net_moment_μB_per_formula_unit": 4.0, "magnetisation_T": 0.64, "site_moments_μB": {"Fe1": -3.54, "Fe2": 3.62, "O": 0.07}, "spin_polarisation_at_fermi_level_percent": -100, "whole_band_gap_of_the_insulating_spin_eV": 1.56, "list_of_orders": [{"order": "the ground state's order (spins opposed in none of the Fe2–Fe2 pairs at 2.99 Å and all of the Fe1–Fe2 pairs at 3.50 Å)", "energy_meV_per_magnetic_atom": -217}, {"order": "spins opposed in half of the Fe2–Fe2 pairs at 2.99 Å and 3/4 of the Fe1–Fe2 pairs at 3.50 Å", "energy_meV_per_magnetic_atom": -136}, {"order": "spins opposed in none of the Fe2–Fe2 pairs at 2.99 Å and half of the Fe1–Fe2 pairs at 3.50 Å", "energy_meV_per_magnetic_atom": -122}, {"order": "parallel spins", "energy_meV_per_magnetic_atom": 0}]}, "measured": ["The measured magnetic order is ferrimagnetic, with the tetrahedral and octahedral sites' moments antiparallel (quoted by Mathon et al., arXiv:physics/0407014, 2004).", "The measured net moment is 4.07 μB per formula unit, on a bulk sample (quoted by Kuschel et al., arXiv:1611.04402, 2016).", "A real order can be non-collinear, or repeat over a longer distance than any of the few arrangements that are calculated.", "A measured moment includes the orbital part, which a calculation without spin–orbit coupling leaves out.", "Measured: saturation magnetisation 0.6 T (spinel, 298 K).", "Measured: saturation magnetisation 0.603 T (inverse spinel, saturation).", "Measured: saturation magnetisation 0.599 T.", "Measured: saturation moment per atom 0.586 μB (magnetite, 0 K).", "Measured: saturation moment per atom 0.586 μB (inverse spinel, low temperature).", "Measured: saturation moment per atom 0.6 μB (spinel, from saturation magnetisation)."], "structure": {"origin_choice": 2, "cell": {"a": 8.354}, "sites": [["Fe", "8a", 0.125, 0.125, 0.125], ["Fe", "16d", 0.5, 0.5, 0.5], ["O", "32e", 0.2547, 0.2547, 0.2547]], "relaxed_in": "r²SCAN", "starting_structure": "a measured one from the Crystallography Open Database"}, "ground_state": {"method": "r²SCAN", "program": "dft", "energy_above_hull_meV_per_atom": 0}, "notes_on_the_results": {"notes": ["By their coarse meshes of k-points, the list's energies can be several meV off.", "The polarisation is averaged over about 0.1 eV, and is negative since it favours the minority spin.", "Spins are parallel out to 2.95 Å, and opposed in all of the Fe1–Fe2 pairs at 3.46 Å and in none of the Fe1–Fe1 pairs at 3.62 Å.", "This is the lowest state found from 11 collinear starts. The list's distances and energies, per Fe, are from rougher runs with fewer k-points, on the structure relaxed from parallel spins. With the two compared states relaxed and with the full k-points, this state lies 241 meV per Fe below parallel spins. The list leaves out further states, from −99 up.", "It is a half-metal, with its gap in the majority spin."]}}